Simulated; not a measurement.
{"formula": "Nb3SCl7", "space_group": "P3m1", "property": "Bader charges", "method": {"name": "r²SCAN+rVV10, with Bader's analysis of the density", "program": "our DFT code", "known_error": "In our tests on over 100 crystals, our DFT code's and VASP's mean charges of an element differed by 0.01 e in the median, and by about 0.3 e at most, in perchlorates, where our DFT code's match a calculation with all the electrons."}, "notes": ["Sites are numbered by element in the order of the structure's list, and are given only where an element's atoms differ by 0.05 e or more.", "A Bader charge is not an oxidation state: in a salt it's usually smaller, and in an alloy it also counts how the atoms share the space.", "Our own script averages the atoms' charges, and gives any maximum of the density on a bond between two like atoms of a non-metal or metalloid to those atoms."], "caution": "The crystal's structure or ground state is in some doubt; see the notes after the results.", "values": {"mean_charges_e": {"Nb": 1.68, "S": -0.83, "Cl": -0.6}, "charges_of_unlike_sites_e": {"Cl1": -0.66, "Cl2": -0.62, "Cl3": -0.56}, "mean_basin_volumes_Å3": {"Nb": 12.9, "S": 24.1, "Cl": 25.7}}, "structure": {"cell": {"a": 6.803, "c": 6.062}, "sites": [["Nb", "3d", 0.1387, 0.8613, 0], ["S", "1a", 0, 0, 0.2866], ["Cl", "1b", "1/3", "2/3", 0.7767], ["Cl", "3d", 0.5006, 0.4994, 0.2219], ["Cl", "3d", 0.8314, 0.1686, 0.742]], "relaxed_in": "r²SCAN+rVV10", "starting_structure": "a calculated one, made by putting other elements into a structure from the Materials Project or the Crystallography Open Database and relaxing it with the learned potential PET-OMat"}, "ground_state": {"method": "r²SCAN+rVV10", "program": "our DFT code", "energy_above_hull_meV_per_atom": 0, "magnetic_order": "none"}, "notes_on_the_results": {"notes": ["The remaining notes are on the crystal's structure and ground state.", "At its size, the gap in r²SCAN+rVV10 is typically 20 to 40% too narrow, by our tests, and can be under half the real one."]}, "run_times": {"this_property": ["Our DFT code, r²SCAN+rVV10 single point with Bader charges (11 atoms, 180 k-points): 44 s on 4 vCPUs (Intel Xeon)."]}}